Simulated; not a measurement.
{"series": "Exchange of hydroxide, oxide or water for L, with a charge of 0, to give As(V) with 1 × L, at a net charge of −1", "what_changes": "the ligand L", "about": "These values are gathered from the members' own records, and the series may have further members that aren't given here. A pair of members is compared in the methods that have both. The methods disagree on it if two put it in opposite orders, each by more than any stated margin, and it's otherwise too close to tell if one is within that margin. Signs are counted likewise. A percentage is null where the mean size is within the margin. Agreement between methods doesn't show that they're right.", "quantities": [{"quantity": "log₁₀ K of exchange, with 12 outer waters", "methods_and_checks": ["Single points in def2-TZVPD and SMD water, with any CCSD(T) in a local approximation (DLPNO) and near its basis limit, on B3LYP-D4's structures and vibrations of the lowest forms that a learned potential proposed, at 25 °C. Any CCSD(T) has ωB97M-V's outer waters. All methods share their arrangements, which scatter by about 6 kJ/mol a solute, so small differences between members may be chance. We found too few measured constants of this sort to check it. As a rough guide, this is the check of our binding constants. Against 553 binding constants that were measured, or follow from measured constants, ωB97M-V's values with 12 outer waters were 2.5 powers of ten off on average (50% of their mean size), with a mean error of +1.8."], "members": [{"member": "L-tartrate, as C₄H₆O₆", "note": "[AsO₂(OH)₂]⁻ + C₄H₆O₆ ⇌ [As(C₄H₃O₆)(OH)₃]⁻ + H₂O.", "ωB97M-V": -0.6, "PBE0-D3(BJ)": -3.3, "r²SCAN-D4": -1.4, "CCSD(T)": -5.3}, {"member": "acetate, as C₂H₄O₂", "note": "[AsO₂(OH)₂]⁻ + C₂H₄O₂ ⇌ [AsO₂(C₂H₃O₂)(OH)]⁻ + H₂O. Its record lists a doubt.", "ωB97M-V": -4.3, "PBE0-D3(BJ)": -5.2, "r²SCAN-D4": -5.2, "CCSD(T)": -3.8}, {"member": "catecholate, as C₆H₆O₂", "note": "[AsO₂(OH)₂]⁻ + C₆H₆O₂ ⇌ [As(C₆H₄O₂)(OH)₄]⁻.", "ωB97M-V": -3.0, "PBE0-D3(BJ)": -5.3, "r²SCAN-D4": -3.1, "CCSD(T)": -8.2}, {"member": "glycinate, as C₂H₅NO₂", "note": "[AsO₂(OH)₂]⁻ + C₂H₅NO₂ + H₂O ⇌ [As(C₂H₄NO₂)(OH)₅]⁻.", "ωB97M-V": -9.1, "PBE0-D3(BJ)": -12.5, "r²SCAN-D4": -10.7, "CCSD(T)": -15.1}, {"member": "malonate, as C₃H₄O₄", "note": "[AsO₂(OH)₂]⁻ + C₃H₄O₄ ⇌ [As(C₃H₂O₄)(OH)₄]⁻.", "ωB97M-V": -5.4, "PBE0-D3(BJ)": -6.9, "r²SCAN-D4": -6.2, "CCSD(T)": -9.3}, {"member": "oxalate, as C₂H₂O₄", "note": "[AsO₂(OH)₂]⁻ + C₂H₂O₄ ⇌ [As(C₂O₄)(OH)₄]⁻.", "ωB97M-V": 0.6, "PBE0-D3(BJ)": -2.2, "r²SCAN-D4": -0.3, "CCSD(T)": -5.2}, {"member": "peroxide, as H₂O₂", "note": "[AsO₂(OH)₂]⁻ + H₂O₂ ⇌ [AsO₂(HO₂)(OH)]⁻ + H₂O.", "ωB97M-V": -2.9, "PBE0-D3(BJ)": -3.0, "r²SCAN-D4": -2.9, "CCSD(T)": -2.5}, {"member": "phosphate, as H₃PO₄", "note": "[AsO₂(OH)₂]⁻ + H₃PO₄ ⇌ [As(HPO₄)(OH)₄]⁻.", "ωB97M-V": -4.9, "PBE0-D3(BJ)": -8.7, "r²SCAN-D4": -8.3, "CCSD(T)": -8.4}, {"member": "silicate, as H₄SiO₄", "note": "[AsO₂(OH)₂]⁻ + H₄SiO₄ ⇌ [AsO₂(H₃SiO₄)(OH)]⁻ + H₂O.", "ωB97M-V": -2.1, "PBE0-D3(BJ)": -1.9, "r²SCAN-D4": -2.9, "CCSD(T)": -2.1}], "agreement": {"margin": 0.5, "all methods": {"on_each_member's_sign": {"agree": 8, "disagree": 1}, "on_each_pair's_order": {"agree": 23, "disagree": 8, "too_close_to_tell": 5}}, "PBE0-D3(BJ) against ωB97M-V": {"on_each_member's_sign": {"agree": 8, "disagree": 1}, "on_each_pair's_order": {"agree": 30, "disagree": 1, "too_close_to_tell": 5}, "mean_difference": -1.92, "mean_absolute_difference_as_percent_of_the_mean_size": 53.8, "mean_absolute_difference_in_changes_between_members_as_percent_of_their_mean_size": 51.3}, "r²SCAN-D4 against ωB97M-V": {"on_each_member's_sign": {"agree": 8, "disagree": 0, "too_close_to_tell": 1}, "on_each_pair's_order": {"agree": 32, "disagree": 0, "too_close_to_tell": 4}, "mean_difference": -1.03, "mean_absolute_difference_as_percent_of_the_mean_size": 28.3, "mean_absolute_difference_in_changes_between_members_as_percent_of_their_mean_size": 30.6}, "CCSD(T) against ωB97M-V": {"on_each_member's_sign": {"agree": 8, "disagree": 1}, "on_each_pair's_order": {"agree": 24, "disagree": 7, "too_close_to_tell": 5}, "mean_difference": -3.13, "mean_absolute_difference_as_percent_of_the_mean_size": 91.2, "mean_absolute_difference_in_changes_between_members_as_percent_of_their_mean_size": 93.4}}}, {"quantity": "log₁₀ K of exchange, with no outer waters", "methods_and_checks": ["Single points in def2-TZVPD and SMD water, with any CCSD(T) in a local approximation (DLPNO) and near its basis limit, on B3LYP-D4's structures and vibrations of the lowest forms that a learned potential proposed, at 25 °C. Each species' form was chosen by ωB97M-V, allowing for outer waters, and so needn't be its lowest without them, or in another method. We found too few measured constants of this sort to check it. As a rough guide, this is the check of our binding constants. Against 553 binding constants that were measured, or follow from measured constants, ωB97M-V's values with no outer waters were 9.3 powers of ten off on average (185% of their mean size), with a mean error of +9.3."], "members": [{"member": "L-tartrate, as C₄H₆O₆", "note": "[AsO₂(OH)₂]⁻ + C₄H₆O₆ ⇌ [As(C₄H₃O₆)(OH)₃]⁻ + H₂O.", "ωB97M-V": 4.6, "PBE0-D3(BJ)": 3.9, "r²SCAN-D4": 5.9, "LC-ωPBE-D3(BJ)": 4.6, "CCSD(T)": -0.1}, {"member": "acetate, as C₂H₄O₂", "note": "[AsO₂(OH)₂]⁻ + C₂H₄O₂ ⇌ [AsO₂(C₂H₃O₂)(OH)]⁻ + H₂O. Its record lists a doubt.", "ωB97M-V": -4.0, "PBE0-D3(BJ)": -4.1, "r²SCAN-D4": -3.6, "LC-ωPBE-D3(BJ)": -4.3, "CCSD(T)": -3.6}, {"member": "catecholate, as C₆H₆O₂", "note": "[AsO₂(OH)₂]⁻ + C₆H₆O₂ ⇌ [As(C₆H₄O₂)(OH)₄]⁻.", "ωB97M-V": -0.1, "PBE0-D3(BJ)": -0.8, "r²SCAN-D4": 1.8, "LC-ωPBE-D3(BJ)": -0.6, "CCSD(T)": -5.3}, {"member": "glycinate, as C₂H₅NO₂", "note": "[AsO₂(OH)₂]⁻ + C₂H₅NO₂ + H₂O ⇌ [As(C₂H₄NO₂)(OH)₅]⁻.", "ωB97M-V": -8.5, "PBE0-D3(BJ)": -8.9, "r²SCAN-D4": -7.1, "LC-ωPBE-D3(BJ)": -9.3, "CCSD(T)": -14.5}, {"member": "malonate, as C₃H₄O₄", "note": "[AsO₂(OH)₂]⁻ + C₃H₄O₄ ⇌ [As(C₃H₂O₄)(OH)₄]⁻.", "ωB97M-V": -2.8, "PBE0-D3(BJ)": -2.1, "r²SCAN-D4": -0.6, "LC-ωPBE-D3(BJ)": -3.1, "CCSD(T)": -6.6}, {"member": "oxalate, as C₂H₂O₄", "note": "[AsO₂(OH)₂]⁻ + C₂H₂O₄ ⇌ [As(C₂O₄)(OH)₄]⁻.", "ωB97M-V": 5.5, "PBE0-D3(BJ)": 4.7, "r²SCAN-D4": 6.8, "LC-ωPBE-D3(BJ)": 5.1, "CCSD(T)": -0.3}, {"member": "peroxide, as H₂O₂", "note": "[AsO₂(OH)₂]⁻ + H₂O₂ ⇌ [AsO₂(HO₂)(OH)]⁻ + H₂O.", "ωB97M-V": -2.1, "PBE0-D3(BJ)": -2.0, "r²SCAN-D4": -1.0, "LC-ωPBE-D3(BJ)": -2.5, "CCSD(T)": -1.7}, {"member": "phosphate, as H₃PO₄", "note": "[AsO₂(OH)₂]⁻ + H₃PO₄ ⇌ [As(HPO₄)(OH)₄]⁻.", "ωB97M-V": 1.5, "PBE0-D3(BJ)": 1.7, "r²SCAN-D4": 2.5, "LC-ωPBE-D3(BJ)": 1.8, "CCSD(T)": -1.9}, {"member": "silicate, as H₄SiO₄", "note": "[AsO₂(OH)₂]⁻ + H₄SiO₄ ⇌ [AsO₂(H₃SiO₄)(OH)]⁻ + H₂O.", "ωB97M-V": -0.4, "PBE0-D3(BJ)": -0.1, "r²SCAN-D4": -0.3, "LC-ωPBE-D3(BJ)": -0.2, "CCSD(T)": -0.5}], "agreement": {"margin": 0.5, "all methods": {"on_each_member's_sign": {"agree": 4, "disagree": 2, "too_close_to_tell": 3}, "on_each_pair's_order": {"agree": 25, "disagree": 5, "too_close_to_tell": 6}}, "PBE0-D3(BJ) against ωB97M-V": {"on_each_member's_sign": {"agree": 7, "disagree": 0, "too_close_to_tell": 2}, "on_each_pair's_order": {"agree": 34, "disagree": 0, "too_close_to_tell": 2}, "mean_difference": -0.156, "mean_absolute_difference_as_percent_of_the_mean_size": 13.6, "mean_absolute_difference_in_changes_between_members_as_percent_of_their_mean_size": 12.2}, "r²SCAN-D4 against ωB97M-V": {"on_each_member's_sign": {"agree": 7, "disagree": 0, "too_close_to_tell": 2}, "on_each_pair's_order": {"agree": 33, "disagree": 0, "too_close_to_tell": 3}, "mean_difference": 1.19, "mean_absolute_difference_as_percent_of_the_mean_size": 36.3, "mean_absolute_difference_in_changes_between_members_as_percent_of_their_mean_size": 15.0}, "LC-ωPBE-D3(BJ) against ωB97M-V": {"on_each_member's_sign": {"agree": 7, "disagree": 0, "too_close_to_tell": 2}, "on_each_pair's_order": {"agree": 34, "disagree": 0, "too_close_to_tell": 2}, "mean_difference": -0.244, "mean_absolute_difference_as_percent_of_the_mean_size": 10.8, "mean_absolute_difference_in_changes_between_members_as_percent_of_their_mean_size": 8.0}, "CCSD(T) against ωB97M-V": {"on_each_member's_sign": {"agree": 4, "disagree": 1, "too_close_to_tell": 4}, "on_each_pair's_order": {"agree": 27, "disagree": 4, "too_close_to_tell": 5}, "mean_difference": -3.13, "mean_absolute_difference_as_percent_of_the_mean_size": 101.0, "mean_absolute_difference_in_changes_between_members_as_percent_of_their_mean_size": 60.3}}}, {"quantity": "the product's shortest bond from the centre to that ligand, in Å", "methods_and_checks": ["B3LYP-D4 in C-PCM water, with no outer waters. Each species' form was chosen by ωB97M-V, allowing for outer waters, and so needn't be its lowest without them, or in another method."], "members": [{"member": "L-tartrate, as C₄H₆O₆", "note": "In [As(C₄H₃O₆)(OH)₃]⁻.", "B3LYP-D4": 1.866}, {"member": "acetate, as C₂H₄O₂", "note": "In [AsO₂(C₂H₃O₂)(OH)]⁻.", "B3LYP-D4": 1.859}, {"member": "catecholate, as C₆H₆O₂", "note": "In [As(C₆H₄O₂)(OH)₄]⁻.", "B3LYP-D4": 1.901}, {"member": "glycinate, as C₂H₅NO₂", "note": "In [As(C₂H₄NO₂)(OH)₅]⁻.", "B3LYP-D4": 2.122}, {"member": "malonate, as C₃H₄O₄", "note": "In [As(C₃H₂O₄)(OH)₄]⁻.", "B3LYP-D4": 1.975}, {"member": "oxalate, as C₂H₂O₄", "note": "In [As(C₂O₄)(OH)₄]⁻.", "B3LYP-D4": 1.966}, {"member": "peroxide, as H₂O₂", "note": "In [AsO₂(HO₂)(OH)]⁻.", "B3LYP-D4": 1.837}, {"member": "phosphate, as H₃PO₄", "note": "In [As(HPO₄)(OH)₄]⁻.", "B3LYP-D4": 1.883}, {"member": "silicate, as H₄SiO₄", "note": "In [AsO₂(H₃SiO₄)(OH)]⁻.", "B3LYP-D4": 1.787}]}]}